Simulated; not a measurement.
{"formula": "CsNaMg2As2", "space_group": "P4mm", "property": "band gap", "method": {"name": "HSE06, without phonons or spin–orbit coupling, but for the values that name the coupling", "program": "dft", "known_error": "In our tests on 150 semiconductors to which it gave 1 to 4 eV, HSE06 missed the measured gap by 0.3 eV on average, and was up to about 1 eV too narrow in ionic ones."}, "notes": ["In our tests on 16 gaps under 4 eV, HSE06 with the coupling was 0.2 eV narrower than measured on average, and it can be 1 eV narrower in an ionic crystal."], "structure": {"cell": {"a": 4.464, "c": 8.596}, "sites": [["Cs", "1a", 0, 0, 0], ["Na", "1b", 0.5, 0.5, 0.3458], ["Mg", "2c", 0.5, 0, 0.6191], ["As", "1a", 0, 0, 0.4342], ["As", "1b", 0.5, 0.5, 0.7856]], "relaxed_in": "r²SCAN+rVV10", "starting_structure": "a calculated one from the Open Quantum Materials Database"}, "values": {"band_gap_eV": 1.42, "gap_type": "indirect", "valence_top_at": "Z", "conduction_bottom_at": "Γ", "least_direct_gap_eV": 1.5, "least_direct_gap_at": "Γ", "band_gap_with_spin_orbit_eV": 1.33}, "ground_state": {"method": "r²SCAN+rVV10", "program": "dft", "energy_above_hull_meV_per_atom": 42, "band_gap_eV": 1.19, "magnetic_order": "none"}, "notes_on_the_results": {"notes": ["The gap with spin–orbit coupling is HSE06's, less the 0.09 eV that the coupling takes from the gap in r²SCAN on this structure."]}, "run_times": {"this_property": ["HSE06 single point with band energies (6 atoms, 108 k-points, bands at 2 k-points): 25 s on 16 vCPUs (Intel Xeon).", "r²SCAN single point, 2 runs (6 atoms): 7 s (75 k-points) and 11 s (216 k-points) on 4 vCPUs (Intel Xeon).", "r²SCAN single point with band energies, 2 runs (6 atoms, 75 k-points): 9 s (bands at 12 k-points) and 16 s (bands at 59 k-points) on 4 vCPUs (Intel Xeon).", "r²SCAN+SOC single point with band energies (6 atoms, 75 k-points, with a search for the band edges over many further k-points): 10 s on 16 vCPUs (AMD EPYC).", "Together these used 12 vCPU-minutes.", "Of these, the runs added for a study of the band edges with spin–orbit coupling (methods run: r²SCAN, r²SCAN+SOC) used 5.5 vCPU-minutes.", "A calculation may also rest on runs that weren't added for it."]}}